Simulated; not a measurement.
{"formula": "LiBH4", "space_group": "P6_3mc", "property": "orbital make-up of the electronic states", "method": {"name": "r²SCAN, with Löwdin's projections of the states", "program": "our DFT code", "known_error": "In our tests on 61 crystals, our DFT code and VASP agreed within 0.05 eV on a centre and 1 point on a share nine times in ten, but another choice of orbitals often changes a share by 10 to 60% of itself, and typically moves a centre by 0.1 eV, or by 0.3 for an early metal's d and 0.7 for a metal's p."}, "notes": ["Our DFT code projects the states on free atoms' orbitals, made orthogonal by Löwdin's method, and our own script averages over energy, so counts and shares are approximate.", "A shell's centre is the mean energy of the middle 80% of its filled states, over all its element's atoms, and its marks are the means around their 10% and 90% points. Its count includes its share of the bonds, so a formally empty shell has one too.", "Energies are from the valence-band top, and states are counted down to −12 eV, or −17 for B 2p. A shell may have gaps between its marks, so its centre is a mean and needn't be a level. Weight in a distant band can pull a mark far out, and the centre too.", "The shares of the highest filled and the lowest empty state are means over any states that are degenerate with them. Those within 0.3 eV can differ, since a flatter band nearby can outweigh that state.", "The remaining notes are on the crystal's structure and ground state.", "A real form can lie above another if it is made at high pressure or temperature. DFT can also misrank two forms, as r²SCAN puts rutile above anatase, and hcp Co above bcc.", "The gap in r²SCAN is typically 20 to 30% too narrow, by our tests."], "caution": "Some of these results are doubtful; see the notes after them.", "structure": {"cell": {"a": 4.186, "c": 7.231}, "sites": [["Li", "2b", "1/3", "2/3", 0], ["B", "2b", "1/3", "2/3", 0.5719], ["H", "2b", "1/3", "2/3", 0.7395], ["H", "6c", 0.1757, 0.8243, 0.5149]], "relaxed_in": "r²SCAN", "starting_structure": "a calculated one from the Materials Project"}, "values": {"filled_shells": {"B 2p": {"electrons_per_atom": 2.9, "centre_eV": -0.84, "lower_mark_eV": -2.0, "upper_mark_eV": -0.2}, "H 1s": {"electrons_per_atom": 1.0, "centre_eV": -2.16, "lower_mark_eV": -6.4, "upper_mark_eV": -0.2}}, "shares_within_0.3_eV_of_the_valence_band_top_percent": {"B 2p": 50, "H 1s": 49, "the rest": 1}, "shares_within_0.3_eV_of_the_conduction_band_bottom_percent": {"H 1s": 26, "B 2p": 23, "the rest": 51}, "shares_of_the_highest_filled_state_percent": {"B 2p": 50, "H 1s": 49}, "shares_of_the_lowest_empty_state_percent": {"H 1s": 26, "B 2p": 23, "the rest": 51}}, "ground_state": {"method": "r²SCAN", "program": "our DFT code", "energy_above_hull_meV_per_atom": 35, "magnetic_order": "none"}, "notes_on_the_results": {"notes": ["The rest of the states lies in shells that aren't named, such as most elements' outer s, or in no orbital, as between the atoms. At the conduction-band bottom it is so large that the named shells are a poor description. Most metals' empty p shells aren't projected on, so their neighbours' counts and shares take in part of that weight.", "The remaining notes are on the crystal's structure and ground state.", "The crystal's relaxation moved far from the starting structure.", "The crystal lies 35 meV per atom above another structure of this formula, one from the Materials Project in space group Pnma."]}, "run_times": {"this_property": ["Our DFT code, r²SCAN single point with density of states (12 atoms, 196 k-points, 1,800-point k-mesh for the density of states): 5 s on 16 vCPUs (AMD EPYC)."]}}